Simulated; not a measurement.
{"formula": "CrRhPt2", "space_group": "I-4m2", "property": "relaxed structure and formation energy", "method": {"name": "r²SCAN", "program": "dft", "known_error": "On magnetic metals in our tests, it missed measured formation enthalpies by 0.08 eV per atom and volumes by 2% on average. Its competing phases and elements may have used any of our builds. Put on one zero, their energies agreed within 0.13 meV per atom in nine of ten, but about one magnetic run in fifty ended in another state."}, "notes": ["A learned potential took the relaxation's first steps, and DFT finished it. No distortion of lower symmetry was looked for, except any that an order of spins or orbitals brings, so the crystal may be unstable against one.", "The values with spin–orbit coupling rest on a further run, with no atom moved and the spins started along c. All the others leave it out.", "The hull is built from a list of measured and predicted phases of these elements, in the same method. Most of those were relaxed by a learned potential and then loosely by DFT, which in a few left the potential's cell as it was.", "In our tests the cohesive energies of 22 transition metals missed by 0.4 eV per atom on average, and a compound carries its elements' errors in proportion.", "The states at the Fermi level are averaged over about 0.1 eV.", "A label such as Pt1 counts that element's sites, in the structure's order.", "The formation energy is relative to antiferromagnetic bcc Cr, fcc Rh and fcc Pt.", "r²SCAN puts the magnetic metals Cr, Fe and Co too low in energy beside many of their compounds, so one that has been made can seem unstable, most of all where that element is among its competing phases. In our tests, the formation energies of CoSb, Co₂P, Zr₂Co, HfCo₂, FeGe, FeSi and Cr₃Si lay about 0.1 to 0.2 eV per atom above measured ones, but those of Pt's alloys with Cr or Fe (CrPt₃, FePt, FePt₃ and Fe₃Pt) lay about as far below.", "r²SCAN can give a metal moments that are too large, or that the real one lacks, and can choose the wrong order."], "caution": "Some of these results are doubtful; see the notes after them.", "values": {"formation_energy_eV_per_atom": -0.257, "energy_above_hull_meV_per_atom": 53, "cohesive_energy_eV_per_atom": 5.33, "band_gap_eV": 0.0, "states_at_fermi_level_per_eV_per_atom": 1.06, "unenhanced_sommerfeld_coefficient_mJ_per_K2_per_mol_of_atoms": 2.5, "density_g_per_cm3": 15.71, "volume_Å3_per_atom": 14.4, "magnetic_order": "antiferromagnetic", "kind_of_order_is_decided_in_this_method": true, "net_moment_μB_per_formula_unit": 0.0, "formation_energy_with_spin_orbit_eV_per_atom": -0.255, "band_gap_with_spin_orbit_eV": 0.0, "states_at_fermi_level_with_spin_orbit_per_eV_per_atom": 1.03, "dimensions_of_bonding": 3, "is_polar": false, "nearest_neighbours_Å": {"Cr–Pt": 2.72, "Rh–Pt": 2.72}, "neighbours": {"Cr": "8 Pt (4 at 2.72 and 4 at 2.74 Å) and 4 Rh at 2.74 Å [cuboctahedron]", "Rh": "8 Pt (4 at 2.72 and 4 at 2.74 Å) and 4 Cr at 2.74 Å [cuboctahedron]", "Pt1": "4 Cr at 2.72 Å, 4 Rh at 2.74 Å and 4 Pt at 2.74 Å [cuboctahedron]", "Pt2": "4 Rh at 2.72 Å, 4 Cr at 2.74 Å and 4 Pt at 2.74 Å [cuboctahedron]"}, "shortest_distances_of_other_pairs_Å": {"Cr–Cr": 3.84, "Rh–Rh": 3.84}, "lowest_mixture_of_other_formulas": [{"formula": "CrPt2", "space_group": "I4/mmm", "share_of_atoms": 0.75, "formation_energy_eV_per_atom": -0.413, "structure_is_from": "our own calculations"}, {"formula": "Rh", "share_of_atoms": 0.25}], "energy_above_that_mixture_meV_per_atom": 53}, "structure": {"cell": {"a": 3.844, "c": 7.798}, "sites": [["Cr", "2a", 0, 0, 0], ["Rh", "2c", 0, 0.5, 0.25], ["Pt", "2b", 0, 0, 0.5], ["Pt", "2d", 0, 0.5, 0.75]], "relaxed_in": "r²SCAN", "before_relaxation": {"source": "a calculated one from the Alexandria database", "space_group": "I-4m2", "cell": {"a": 3.869, "c": 7.771}, "sites": [["Cr", "2a", 0, 0, 0], ["Rh", "2c", 0, 0.5, 0.25], ["Pt", "2b", 0, 0, 0.5], ["Pt", "2d", 0, 0.5, 0.75]]}}, "notes_on_the_results": {"notes": ["Another structure of this formula, one from OQMD in space group P4/mmm, lies 31 meV per atom below the crystal. That structure has a formation energy of −0.288 eV per atom and 14.3 Å³ per atom, and is listed with 4 atoms in its primitive cell. On its own mesh of k-points, that structure's gap is zero in r²SCAN."]}, "run_times": {"relaxation_and_ground_state": ["The learned potential PET-OMat, first guess at the structure, which DFT may not use (4 atoms): 8 s on 4 vCPUs (Intel Xeon).", "r²SCAN single point, 2 runs (4 atoms, spin-polarised): 17 s (147 k-points) and 32 s (600 k-points, light settings) on 4 vCPUs (Intel Xeon).", "r²SCAN relaxation (4 atoms, 800 k-points, spin-polarised, 5 steps): 25 s on 4 vCPUs (Intel Xeon).", "r²SCAN relaxation, 3 runs (spin-polarised): from 19 s (8 atoms, 384 k-points, 5 steps) to 28 s (4 atoms, 3,456 k-points, 4 steps) on 16 vCPUs, summing to 68 s.", "r²SCAN single point, 6 runs: from 8 s (4 atoms, 600 k-points, light settings) to 47 s (8 atoms, 810 k-points, spin-polarised) on 4 vCPUs (Intel Xeon), summing to 2.4 min.", "r²SCAN single point with band energies (8 atoms, 810 k-points, bands at 175 k-points, spin-polarised): 46 s on 16 vCPUs (Intel Xeon).", "r²SCAN single point with density of states (8 atoms, 216 k-points, 1,728-point k-mesh for the density of states, spin-polarised): 30 s on 16 vCPUs (Intel Xeon).", "r²SCAN+SOC single point with density of states (8 atoms, 216 k-points, 1,728-point k-mesh for the density of states): 18 s on 16 vCPUs (AMD EPYC).", "Together these used 58 vCPU-minutes."]}}